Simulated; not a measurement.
{"formula": "LiInThTe3", "space_group": "Cmcm", "property": "relaxed structure and formation energy", "method": {"name": "r²SCAN+rVV10", "program": "our DFT code"}, "notes": ["A learned potential took the relaxation's first steps, and DFT finished it. No distortion of lower symmetry was looked for, except any that an order of spins or orbitals brings, so the crystal may be unstable against one.", "The values with spin–orbit coupling rest on a further run, with no atom moved. All the others leave it out. In our tests on ThN and ThTe, the coupling raised the formation energy by 0.01 eV per atom in our DFT code, but by 0.06 and 0.03 in VASP.", "The hull is built from a list of measured and predicted phases of these elements, in the same method. Most of those were relaxed by a learned potential and then loosely by DFT, which in a few left the potential's cell as it was.", "In our tests the cohesive energies of Th to Cm missed by up to 1 eV per atom.", "A label such as Te1 counts that element's sites, in the structure's order.", "The formation energy is relative to bcc Li, fcc In, fcc Th and trigonal Te.", "Our list of phases has no other structure of this formula, so none was compared.", "Thorium has no stable isotope, so this crystal is radioactive.", "The gap in r²SCAN+rVV10 is typically 20 to 30% too narrow, by our tests."], "structure": {"cell": {"a": 4.527, "b": 14.728, "c": 11.78}, "sites": [["Li", "4c", 0, 0.4646, 0.25], ["In", "4c", 0, 0.7458, 0.25], ["Th", "4a", 0, 0, 0], ["Te", "4c", 0, 0.0745, 0.25], ["Te", "8f", 0, 0.3605, 0.0576]], "relaxed_in": "r²SCAN+rVV10", "before_relaxation": {"source": "a calculated one from the Open Quantum Materials Database", "space_group": "Cmcm", "cell": {"a": 4.522, "b": 14.994, "c": 11.836}, "sites": [["Li", "4c", 0, 0.4634, 0.25], ["In", "4c", 0, 0.7463, 0.25], ["Th", "4a", 0, 0, 0], ["Te", "4c", 0, 0.0728, 0.25], ["Te", "8f", 0, 0.3616, 0.0566]]}}, "values": {"formation_energy_eV_per_atom": -1.023, "energy_above_hull_meV_per_atom": 57, "cohesive_energy_eV_per_atom": 4.05, "band_gap_eV": 1.3, "gap_is_direct": false, "least_direct_gap_eV": 1.47, "density_g_per_cm3": 6.23, "volume_Å3_per_atom": 32.73, "magnetic_order": "none", "formation_energy_with_spin_orbit_eV_per_atom": -1.018, "band_gap_with_spin_orbit_eV": 1.25, "least_direct_gap_with_spin_orbit_eV": 1.41, "dimensions_of_bonding": 3, "is_polar": false, "nearest_neighbours_Å": {"Li–Te": 2.74, "Th–Te": 3.13, "In–Te": 3.39}, "neighbours": {"Li": "4 Te (2 at 2.74 and 2 at 2.78 Å) [LiTe₄ tetrahedron]", "In": "8 Te (2 at 3.39, 4 at 3.62 and 2 at 3.95 Å) and 2 Li at 3.94 Å", "Th": "6 Te (4 at 3.13 and 2 at 3.14 Å) [ThTe₆ octahedron]", "Te1": "2 Li at 2.78 Å (109° apart), 2 Th at 3.14 Å and 2 In at 3.39 Å", "Te2": "1 Li at 2.74 Å, 2 Th at 3.13 Å and 3 In (2 at 3.62 and 1 at 3.95 Å)"}, "shortest_distances_of_other_pairs_Å": {"Li–Th": 3.75}, "lowest_mixture_of_other_formulas": [{"formula": "ThTe2", "space_group": "Pnma", "share_of_atoms": 0.5, "formation_energy_eV_per_atom": -1.425, "structure_is_by_analogy": true}, {"formula": "Li2Te", "space_group": "Fm-3m", "share_of_atoms": 0.25, "formation_energy_eV_per_atom": -1.178, "structure_is_from": "the Materials Project"}, {"formula": "In4Te3", "space_group": "Pnnm", "share_of_atoms": 0.194, "formation_energy_eV_per_atom": -0.377, "structure_is_from": "the Materials Project"}, {"formula": "In", "share_of_atoms": 0.056}], "energy_above_that_mixture_meV_per_atom": 57}, "notes_on_the_results": {"notes": ["Through its 4 Te, Li shares edges with 3 In and 4 Th, and corners with 2 Li (Li–Te–Li 109°) and 4 In. Through its 8 Te, In shares faces with 2 In, edges with 3 Li, 4 In and 6 Th, and corners with 4 Li and 4 Th. Through its 6 Te, Th shares edges with 4 Li, 6 In and 2 Th, and corners with 4 In and 2 Th (Th–Te–Th 139°).", "No moments survive from a start with parallel spins.", "The band gap is indirect, from Γ to the zone-boundary point k = (0, 1, 0). The least direct gap lies at a point near k = (0, 0.71, 0). Here k is in the reciprocal axes of the conventional cell."], "on_the_method": {"known_error": "On compounds with a large volume per atom in our tests, it missed measured formation enthalpies by 0.06 eV per atom and volumes by 1.7% on average. Its competing phases and elements may have used any of our builds. Put on one zero, their energies agreed within 0.13 meV per atom in nine of ten, but about one magnetic run in fifty ended in another state."}}, "run_times": {"relaxation_and_ground_state": ["The learned potential PET-MAD, first guess at the structure, which DFT may not use (12 atoms): 13 s on 4 vCPUs (Intel Xeon).", "Our DFT code, r²SCAN+rVV10 single point, 2 runs (12 atoms, 24 k-points): 14 s and 22 s (spin-polarised) on 4 vCPUs (Intel Xeon).", "Our DFT code, r²SCAN+rVV10 relaxation (12 atoms, 24 k-points, 6 steps): 32 s on 4 vCPUs (Intel Xeon).", "Our DFT code, r²SCAN+rVV10 relaxation (12 atoms, 120 k-points, 3 steps): 9 s on 16 vCPUs (Intel Xeon).", "Our DFT code, r²SCAN+rVV10 single point with band energies (12 atoms, 24 k-points, bands at 49 k-points): 6 s on 16 vCPUs (AMD EPYC).", "Our DFT code, r²SCAN+rVV10 single point with band energies, 4 runs (12 atoms, 24 k-points): from 20 s to 24 s (both of those: bands at 7 k-points) on 4 vCPUs (Intel Xeon), summing to 90 s.", "Our DFT code, r²SCAN+rVV10+SOC single point with band energies (12 atoms, 24 k-points, bands at 9 k-points): 18 s on 16 vCPUs (Intel Xeon).", "Together these used 20 vCPU-minutes."]}}